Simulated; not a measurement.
{"formula": "Ca7In2Ga", "space_group": "C2/c", "property": "relaxed structure and formation energy", "method": {"name": "r²SCAN", "program": "dft", "known_error": "On alloys and other crystals with few anions or none in our tests, it missed measured formation enthalpies by 0.05 eV per atom and volumes by 1.5% on average. Its competing phases and elements may have used any of our builds. Put on one zero, their energies agreed within 0.13 meV per atom in nine of ten, but about one magnetic run in fifty ended in another state."}, "notes": ["A learned potential took the relaxation's first steps, and DFT finished it. No distortion of lower symmetry was looked for, except any that an order of spins or orbitals brings, so the crystal may be unstable against one.", "The hull is built from a list of measured and predicted phases of these elements, in the same method. Most of those were relaxed by a learned potential and then loosely by DFT, which in a few left the potential's cell as it was.", "The states at the Fermi level are averaged over about 0.1 eV.", "A label such as Ca1 counts that element's sites, in the structure's order.", "The formation energy is relative to fcc Ca, tetragonal In and α-Ga.", "Our list of phases has no other structure of this formula, so none was compared."], "caution": "Some of these results are doubtful; see the notes after them.", "structure": {"cell": {"a": 17.333, "b": 8.342, "c": 10.685, "beta": 120.76}, "sites": [["Ca", "4e", 0, 0.1082, 0.25], ["Ca", "8f", 0.0944, 0.3241, 0.5954], ["Ca", "8f", 0.1391, 0.2348, 0.9969], ["Ca", "8f", 0.1978, 0.3881, 0.3615], ["In", "8f", 0.1935, -0.0007, 0.7973], ["Ga", "4e", 0, 0.4944, 0.25]], "relaxed_in": "r²SCAN", "before_relaxation": {"source": "a calculated one from the Alexandria database", "space_group": "C2/c", "cell": {"a": 17.399, "b": 8.283, "c": 10.731, "beta": 120.39}, "sites": [["Ca", "4e", 0, 0.1054, 0.25], ["Ca", "8f", 0.0935, 0.3224, 0.5924], ["Ca", "8f", 0.1387, 0.2356, 0.9974], ["Ca", "8f", 0.1975, 0.3905, 0.3618], ["In", "8f", 0.1938, 0.0002, 0.7974], ["Ga", "4e", 0, 0.4958, 0.25]]}}, "values": {"formation_energy_eV_per_atom": -0.361, "energy_above_hull_meV_per_atom": 68, "cohesive_energy_eV_per_atom": 2.58, "band_gap_eV": 0.0, "states_at_fermi_level_per_eV_per_atom": 0.45, "unenhanced_sommerfeld_coefficient_mJ_per_K2_per_mol_of_atoms": 1.07, "density_g_per_cm3": 2.9, "volume_Å3_per_atom": 33.19, "magnetic_order": "ferromagnetic", "kind_of_order_is_decided_in_this_method": true, "net_moment_μB_per_formula_unit": 0.91, "dimensions_of_bonding": 3, "is_polar": false, "nearest_neighbours_Å": {"Ca–Ga": 3.13, "Ca–In": 3.25}, "neighbours": {"Ca1": "1 Ga at 3.22 Å, 2 In at 3.25 Å and 6 Ca (2 at 3.66 and 4 at 3.80 Å)", "Ca2": "2 Ga at 3.23 and 3.48 Å, 2 In at 3.34 and 3.56 Å and 8 Ca at 3.44 to 4.08 Å", "Ca3": "3 In (1 at 3.37, 1 at 3.41 and 1 at 3.45 Å), 1 Ga at 3.37 Å and 8 Ca at 3.71 to 4.02 Å", "Ca4": "1 Ga at 3.13 Å, 3 In (1 at 3.25, 1 at 3.27 and 1 at 3.30 Å) and 8 Ca at 3.44 to 3.82 Å", "In": "9 Ca at 3.25 to 3.56 Å", "Ga": "9 Ca at 3.13 to 3.48 Å"}, "lowest_mixture_of_other_formulas": [{"formula": "Ca8In3", "space_group": "P-1", "share_of_atoms": 0.617, "formation_energy_eV_per_atom": -0.423, "structure_is_from": "the Materials Project"}, {"formula": "Ca5InGa2", "space_group": "I4/mcm", "share_of_atoms": 0.255, "formation_energy_eV_per_atom": -0.48, "structure_is_from": "Alexandria"}, {"formula": "Ca28Ga11", "space_group": "Imm2", "share_of_atoms": 0.129, "formation_energy_eV_per_atom": -0.362, "structure_is_from": "the Materials Project"}], "energy_above_that_mixture_meV_per_atom": 68}, "notes_on_the_results": {"notes": ["DFT often gives a metal weak moments that the real one lacks, so this one's may not be real."]}, "run_times": {"relaxation_and_ground_state": ["The learned potential PET-MAD, first guess at the structure, which DFT may not use (20 atoms): 12 s on 4 vCPUs (AMD EPYC).", "r²SCAN single point (20 atoms, 16 k-points, spin-polarised): 2.1 min on 4 vCPUs (Intel Xeon).", "r²SCAN single point, 16 runs: from 17 s (20 atoms, 60 k-points, light settings) to 3.4 min (20 atoms, 60 k-points, spin-polarised, light settings) on 16 vCPUs, summing to 20 min.", "r²SCAN relaxation (20 atoms, 72 k-points, spin-polarised, 5 steps): 36 s on 16 vCPUs (AMD EPYC).", "r²SCAN single point with band energies, 3 runs (20 atoms, 144 k-points, spin-polarised): from 98 s (bands at 25 k-points) to 5.4 min (bands at 106 k-points) on 16 vCPUs, summing to 9.7 min.", "Together these used 8.1 vCPU-hours."]}}